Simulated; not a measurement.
{"formula": "BiTaF8", "space_group": "P2_1/m", "property": "spin–orbit splittings at the band edges", "method": {"name": "r²SCAN with spin–orbit coupling", "program": "dft", "known_error": "In our tests on 11 semiconductors with no atom heavier than tellurium, r²SCAN's split-off energies were typically 5% under the measured ones (in Carrier and Wei, arXiv:cond-mat/0403409), while its gaps are usually too narrow, and its spin splittings have had only one test against measurement (Sakano et al., arXiv:1205.3005)."}, "notes": ["The bands, and so the gap, were made self-consistent with spin–orbit coupling, with no atom moved.", "The crystal has an inversion, which with time reversal keeps every level twofold, so no band's spins are split.", "Coordinates of k are in the reciprocal axes of the conventional cell.", "The remaining notes are on the crystal's structure and ground state.", "Without spin–orbit coupling, the gap in r²SCAN+rVV10 of a compound of Pb, Bi or Po can be far wider than the real one, as it is in PbTe and Bi₂Te₃.", "With spin–orbit coupling a gap in r²SCAN+rVV10 is usually too narrow, so it needn't be nearer the real one than the gap without."], "structure": {"cell": {"a": 6.305, "b": 6.737, "c": 7.089, "beta": 104.58}, "sites": [["Bi", "2e", 0.0712, 0.25, 0.4247], ["Ta", "2e", 0.6896, 0.25, 0.8152], ["F", "2e", 0.4525, 0.25, 0.9244], ["F", "2e", 0.5016, 0.25, 0.5605], ["F", "2e", 0.8842, 0.25, 0.0727], ["F", "2e", 0.9575, 0.25, 0.7157], ["F", "4f", 0.196, 0.5338, 0.6097], ["F", "4f", 0.2777, 0.029, 0.2019]], "relaxed_in": "r²SCAN+rVV10", "starting_structure": "a guess, made by putting other elements into another crystal's structure, and relaxing or resizing it with learned potentials"}, "values": {"r²SCAN_gap_without_the_coupling_eV": 5.16, "r²SCAN_gap_with_the_coupling_eV": 4.78, "valence_top_at": "near k = (0.47, 0.06, 0.03)", "conduction_bottom_at": "near k = (0.32, 0.01, −0.13)", "valence_spin_splitting_meV": 0, "valence_spin_splitting_coefficient_α_eV_Å": 0, "conduction_spin_splitting_meV": 0, "conduction_spin_splitting_coefficient_α_eV_Å": 0}, "ground_state": {"method": "r²SCAN+rVV10", "program": "dft", "energy_above_hull_meV_per_atom": 10, "magnetic_order": "none"}, "notes_on_the_results": {"notes": ["Without the coupling, neither edge is a threefold level that lies clear of the other bands, so no split-off energy is given."]}, "run_times": {"this_property": ["r²SCAN single point (20 atoms, 36 k-points): 11 s on 4 vCPUs (AMD EPYC).", "r²SCAN single point (20 atoms, 126 k-points): 10 s on 16 vCPUs (AMD EPYC).", "r²SCAN single point with band energies (20 atoms, 36 k-points, bands at 100 k-points): 10 s on 16 vCPUs (AMD EPYC).", "r²SCAN single point with band energies, 2 runs (20 atoms, 36 k-points): 15 s (bands at 11 k-points) and 16 s (bands at 22 k-points) on 4 vCPUs (AMD EPYC).", "r²SCAN+SOC single point with band energies (20 atoms, 36 k-points, with a search for the band edges over many further k-points): 15 s on 16 vCPUs (AMD EPYC).", "Together these used 12 vCPU-minutes."]}}